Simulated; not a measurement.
{"formula": "Hf3Pd4Bi4", "space_group": "I-42m", "property": "electronic permittivity and Born charges", "method": {"name": "HSE06 perturbation theory, with the ions held, on the structure from r²SCAN", "program": "dft", "known_error": "In our tests of HSE06 on 19 crystals without moments, the electronic permittivity was typically 2% from the measured one, and at worst 35% too low."}, "notes": ["The structure's stability wasn't tested in HSE06.", "The values leave out spin–orbit coupling.", "The remaining notes are on the crystal's structure and ground state.", "Without spin–orbit coupling, the gap in r²SCAN of a compound of Pb, Bi or Po can be far wider than the real one, as it is in PbTe and Bi₂Te₃."], "caution": "Some of these results are doubtful; see the notes after them.", "structure": {"cell": {"a": 6.47, "c": 12.633}, "sites": [["Hf", "2a", 0, 0, 0], ["Hf", "4d", 0, 0.5, 0.25], ["Pd", "8i", 0.2327, 0.2327, 0.1304], ["Bi", "4c", 0, 0.5, 0], ["Bi", "4e", 0, 0, 0.2689]], "relaxed_in": "r²SCAN", "starting_structure": "a calculated one from the Open Quantum Materials Database"}, "values": {"electronic_permittivity": null, "refractive_index": null, "principal_refractive_indices": null, "birefringence": null, "reflectance_below_the_gap": null, "electronic_polarisability_Å3_per_formula_unit": null, "electronic_permittivity_tensor": null, "born_charges_e": null}, "ground_state": {"method": "r²SCAN", "program": "dft", "energy_above_hull_meV_per_atom": 0, "magnetic_order": "none"}, "notes_on_the_results": {"notes": ["Those differ slightly, which adds to the error of any difference between the runs, and can by itself fail a check.", "The numbers that follow are only as calculated, and are too unsure to count as results. The response to a field didn't converge with the k-points of our usual mesh, and no finer one was run.", "Electronic permittivity ε∞, with the ions held: 18.12 in the plane of a and b and 17.27 along c, with a mean of 17.84. Well below the gap and above the vibrations, the mean gives a refractive index of 4.224, and the birefringence is 0.102, with the lower index for a field along c.", "Born charges in e, as means over directions: Hf1 +3.20 (principal values +2.24, +3.68 and +3.68), Hf2 +3.06 (principal values +2.86, +2.86 and +3.47), Pd −2.74, Bi1 +0.16 (principal values −0.37, −0.36 and +1.20), Bi2 +0.66 (principal values +0.06, +0.62 and +1.30).", "Where the gap without exact exchange is narrow or closed, as it is here, HSE06's electronic permittivity can be far off."]}, "run_times": {"this_property": ["HSE06 single point (11 atoms, 32 k-points): 34 s on 16 vCPUs (Intel Xeon).", "HSE06 DFPT permittivity and Born charges with their ground state (11 atoms, 32 k-points): 23 min on 32 vCPUs (Intel Xeon).", "r²SCAN DFPT permittivity and Born charges with their ground state (11 atoms, 32 k-points): 11 min on 4 vCPUs (Intel Xeon).", "r²SCAN DFPT permittivity and Born charges with their ground state (11 atoms, 5×5×5 k-mesh, 7×7×7 k-mesh for the density and further k-points of its own for the field's response): 3.0 min on 16 vCPUs (Intel Xeon).", "Together these used 14 vCPU-hours."]}}